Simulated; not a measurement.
{"formula": "LaY7", "space_group": "Fm-3m", "property": "magnetic ground state among collinear orders", "method": {"name": "r²SCAN", "program": "dft", "known_error": "On metals with no moment on V to Ni or in an f shell in our tests, it told rightly whether a magnet has a net moment or is an antiferromagnet in 4 of 7, gave moments to 7 of 18 that have no magnetic order, and made weak magnets' moments several times too large. Its competing phases and elements may have used any of our builds. Put on one zero, their energies agreed within 0.13 meV per atom in nine of ten, but about one magnetic run in fifty ended in another state."}, "notes": ["The moments are spins alone, and a site's is that within a sphere whose radius is about 0.4 of its atom's shortest bond.", "A label such as Y1 counts that element's sites, in the structure's order."], "caution": "Some of these results are doubtful; see the notes after them.", "structure": {"cell": {"a": 10.29}, "sites": [["La", "4a", 0, 0, 0], ["Y", "4b", 0.5, 0.5, 0.5], ["Y", "24d", 0, 0.25, 0.25]], "relaxed_in": "r²SCAN", "starting_structure": "a calculated one from the Alexandria database"}, "values": {"magnetic_order": "antiferromagnetic", "kind_of_order_is_decided_in_this_method": true, "net_moment_μB_per_formula_unit": 0.0, "site_moments_μB": {"Y1": [0.45, -0.45], "Y2": [0.37, -0.37, 0.0]}, "list_of_orders": [{"order": "spins opposed in all of the Y1–Y2 pairs at 6.27 Å (0.2 μB on only 2/7 of the Y)", "energy_meV_per_magnetic_atom": -65}, {"order": "parallel spins (0.1 μB on Y)", "energy_meV_per_magnetic_atom": -2.9}, {"order": "no moments", "energy_meV_per_magnetic_atom": 0}]}, "ground_state": {"method": "r²SCAN", "program": "dft", "energy_above_hull_meV_per_atom": 70}, "notes_on_the_results": {"notes": ["By their coarse meshes of k-points, the list's energies can be several meV off.", "Spins are parallel out to 3.64 Å, and opposed in 1/3 of the Y2–Y2 pairs at 5.14 Å and in all of the Y1–Y2 pairs at 6.30 Å. The spins form alternating (100) layers, 5.1 Å apart. Only some starts reach its moments, and DFT often gives such a metal moments that the real one lacks, so this one's may not be real.", "This is the lowest state found from 12 collinear starts. The list's distances and energies, per magnetic atom, are from rougher runs with fewer k-points, on the structure relaxed from parallel spins. The order that ends lowest has 1/3 of Y2–Y2 at 5.12 Å and all of Y1–Y2 at 6.27 Å opposed. With the two compared states relaxed and with the full k-points, this state lies 20 meV per magnetic atom below the state without moments. The atoms that count as magnetic here are 3/7 of the Y.", "In its magnetic order, a distortion strains the crystal by up to 0.8%, which is averaged out in the structure that is given."]}}